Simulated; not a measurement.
{"formula": "Li3Y(BO3)2", "space_group": "P2_1/c", "property": "spin–orbit splittings at the band edges", "method": {"name": "r²SCAN with spin–orbit coupling", "program": "dft", "known_error": "In our tests on 11 semiconductors with no atom heavier than tellurium, r²SCAN's split-off energies were typically 5% under the measured ones (in Carrier and Wei, arXiv:cond-mat/0403409), while its gaps are usually too narrow, and its spin splittings have had only one test against measurement (Sakano et al., arXiv:1205.3005)."}, "notes": ["The bands, and so the gap, were made self-consistent with spin–orbit coupling, with no atom moved.", "The crystal has an inversion, which with time reversal keeps every level twofold, so no band's spins are split.", "Coordinates of k are in the reciprocal axes of the conventional cell.", "The remaining notes are on the crystal's structure and ground state.", "The gap in r²SCAN is typically 20 to 30% too narrow, by our tests."], "structure": {"cell": {"a": 8.618, "b": 6.38, "c": 9.989, "beta": 116.78}, "sites": [["Li", "4e", 0.1027, 0.2452, 0.4791], ["Li", "4e", 0.2065, 0.56, 0.1666], ["Li", "4e", 0.3356, 0.7209, 0.5403], ["Y", "4e", 0.3186, 0.0268, 0.3008], ["B", "4e", 0.0401, 0.6621, 0.8208], ["B", "4e", 0.4457, 0.1708, 0.1075], ["O", "4e", 0.0927, 0.7084, 0.7119], ["O", "4e", 0.121, 0.2107, 0.6921], ["O", "4e", 0.1629, 0.5573, 0.9467], ["O", "4e", 0.2941, 0.0612, 0.0604], ["O", "4e", 0.4431, 0.6781, 0.2405], ["O", "4e", 0.4889, 0.2123, 0.5142]], "relaxed_in": "r²SCAN", "starting_structure": "a calculated one from the Materials Cloud three-dimensional crystals database, as copied in the data set Massive Atomic Diversity"}, "values": {"r²SCAN_gap_without_the_coupling_eV": 5.83, "r²SCAN_gap_with_the_coupling_eV": 5.83, "valence_top_at": "zone-boundary point k = (0.5, 0, 0)", "conduction_bottom_at": "Γ", "valence_spin_splitting_meV": 0, "valence_spin_splitting_coefficient_α_eV_Å": 0, "conduction_spin_splitting_meV": 0, "conduction_spin_splitting_coefficient_α_eV_Å": 0}, "ground_state": {"method": "r²SCAN", "program": "dft", "energy_above_hull_meV_per_atom": 0, "magnetic_order": "none"}, "notes_on_the_results": {"notes": ["Without the coupling, neither edge is a threefold level that lies clear of the other bands, so no split-off energy is given."]}, "run_times": {"this_property": ["r²SCAN+SOC single point with band energies (48 atoms, 24 k-points, with a search for the band edges over many further k-points): 33 s on 16 vCPUs (AMD EPYC)."]}}